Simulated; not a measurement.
{"formula": "BaIrIn6", "space_group": "P4/mmm", "property": "relaxed structure and formation energy", "method": {"name": "r²SCAN", "program": "dft", "known_error": "On alloys and other crystals with few anions or none in our tests, it missed measured formation enthalpies by 0.05 eV per atom and volumes by 1.5% on average. Its competing phases and elements may have used any of our builds. Put on one zero, their energies agreed within 0.13 meV per atom in nine of ten, but about one magnetic run in fifty ended in another state."}, "notes": ["A learned potential took the relaxation's first steps, and DFT finished it. No distortion of lower symmetry was looked for, except any that an order of spins or orbitals brings, so the crystal may be unstable against one.", "The values with spin–orbit coupling rest on a further run, with no atom moved. All the others leave it out.", "The hull is built from a list of measured and predicted phases of these elements, in the same method. Most of those were relaxed by a learned potential and then loosely by DFT, which in a few left the potential's cell as it was.", "In our tests the cohesive energies of 22 transition metals missed by 0.4 eV per atom on average, and a compound carries its elements' errors in proportion.", "The states at the Fermi level are averaged over about 0.1 eV.", "A label such as In1 counts that element's sites, in the structure's order.", "The formation energy is relative to bcc Ba, fcc Ir and tetragonal In.", "Our list of phases has no other structure of this formula, so none was compared."], "values": {"formation_energy_eV_per_atom": -0.41, "energy_above_hull_meV_per_atom": 29, "cohesive_energy_eV_per_atom": 3.35, "band_gap_eV": 0.0, "states_at_fermi_level_per_eV_per_atom": 0.35, "unenhanced_sommerfeld_coefficient_mJ_per_K2_per_mol_of_atoms": 0.81, "density_g_per_cm3": 8.06, "volume_Å3_per_atom": 26.24, "magnetic_order": "none", "formation_energy_with_spin_orbit_eV_per_atom": -0.41, "band_gap_with_spin_orbit_eV": 0.0, "states_at_fermi_level_with_spin_orbit_per_eV_per_atom": 0.37, "dimensions_of_bonding": 3, "is_polar": false, "nearest_neighbours_Å": {"Ir–In": 2.79, "In–In": 2.82, "Ba–In": 3.62}, "neighbours": {"Ba": "16 In (8 at 3.62 and 8 at 4.00 Å)", "Ir": "8 In at 2.79 Å [cube]", "In1": "5 In (1 at 2.82 and 4 at 2.98 Å) and 4 Ba at 3.62 Å", "In2": "2 Ir at 2.79 Å, 7 In (3 at 2.98 and 4 at 3.33 Å) and 2 Ba at 4.00 Å"}, "lowest_mixture_of_other_formulas": [{"formula": "BaIr2In9", "space_group": "P6/mmm", "share_of_atoms": 0.45, "formation_energy_eV_per_atom": -0.395, "structure_is_from": "the Materials Project"}, {"formula": "BaIn4", "space_group": "I4/mmm", "share_of_atoms": 0.312, "formation_energy_eV_per_atom": -0.513, "structure_is_from": "the Materials Project"}, {"formula": "Ba2Ir4In13", "space_group": "Cmc2_1", "share_of_atoms": 0.237, "formation_energy_eV_per_atom": -0.427, "structure_is_from": "the Materials Project"}], "energy_above_that_mixture_meV_per_atom": 29}, "structure": {"cell": {"a": 4.713, "c": 9.451}, "sites": [["Ba", "1a", 0, 0, 0], ["Ir", "1b", 0, 0, 0.5], ["In", "2h", 0.5, 0.5, 0.1493], ["In", "4i", 0, 0.5, 0.3424]], "relaxed_in": "r²SCAN", "before_relaxation": {"source": "a calculated one from the Alexandria database", "space_group": "P4/mmm", "cell": {"a": 4.758, "c": 9.524}, "sites": [["Ba", "1a", 0, 0, 0], ["Ir", "1b", 0, 0, 0.5], ["In", "2h", 0.5, 0.5, 0.1485], ["In", "4i", 0, 0.5, 0.3416]]}}, "notes_on_the_results": {"notes": ["The relaxed crystal is itself among the listed phases, one from Alexandria.", "No moments survive from a start with parallel spins."]}, "run_times": {"relaxation_and_ground_state": ["The learned potential PET-MAD, first guess at the structure, which DFT may not use (8 atoms): 12 s on 4 vCPUs (AMD EPYC).", "r²SCAN single point, 4 runs (8 atoms): from 8 s (144 k-points, light settings) to 17 s (432 k-points) on 4 vCPUs (AMD EPYC), summing to 51 s.", "r²SCAN relaxation (8 atoms, 192 k-points, 5 steps): 20 s on 4 vCPUs (AMD EPYC).", "r²SCAN single point with band energies (8 atoms, 216 k-points, bands at 121 k-points): 10 s on 16 vCPUs (AMD EPYC).", "r²SCAN single point with density of states (8 atoms, 108 k-points, 864-point k-mesh for the density of states): 14 s on 4 vCPUs (AMD EPYC).", "r²SCAN+SOC single point with density of states (8 atoms, 108 k-points, 864-point k-mesh for the density of states): 23 s on 16 vCPUs (AMD EPYC).", "Together these used 15 vCPU-minutes."]}}